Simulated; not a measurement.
{"formula": "ScMgPdPt", "space_group": "P4mm", "property": "plasma frequency and Fermi velocity", "method": {"name": "r²SCAN", "program": "The DFT code and BoltzTraP2 26.3.1", "known_error": "In our tests on 28 metals, its plasma frequencies missed the measured ones by 13% in the median and were mostly too high, most of all in the magnets Fe and FeSn, at 1.7 and 2.6 times the measured."}, "notes": ["BoltzTraP2 interpolated the bands from 288 irreducible k-points. The sums over the Fermi surface are at 300 K, without spin–orbit coupling. The plasma frequency is Drude's, unscreened. All electrons are taken to have one mean free path λ, which isn't calculated. Correlations that make electrons heavier are left out."], "structure": {"cell": {"a": 3.279, "c": 6.246}, "sites": [["Sc", "1a", 0, 0, 0], ["Mg", "1a", 0, 0, 0.4937], ["Pd", "1b", 0.5, 0.5, 0.7381], ["Pt", "1b", 0.5, 0.5, 0.2447]], "relaxed_in": "r²SCAN", "starting_structure": "a calculated one from the Open Quantum Materials Database"}, "values": {"plasma_frequency_eV": 6.16, "rms_fermi_velocity_1e5_m_per_s": 7.78, "resistivity_times_mean_free_path_1e-16_ohm_m2": 10.7}, "ground_state": {"method": "r²SCAN", "program": "dft", "energy_above_hull_meV_per_atom": 28, "magnetic_order": "none"}, "notes_on_the_results": {"notes": ["On their own k-mesh, these sums have 0.40 states per eV and atom at the Fermi level.", "The resistivity times λ is 11.4 × 10⁻¹⁶ Ω m² in the ab plane and 9.53 along c, with a harmonic mean of 10.7."]}, "run_times": {"this_property": ["r²SCAN single point with band energies, 3 runs (4 atoms, 648 k-points): from 12 s (bands at 108 k-points) to 14 s (bands at 320 k-points) on 4 vCPUs (AMD EPYC), summing to 40 s.", "BoltzTraP2, band interpolation and Boltzmann transport, 2 runs (4 atoms, 4 bands): 9 s (108 irreducible k-points) and 11 s (288 irreducible k-points) on 4 vCPUs (Intel Xeon).", "Together these used 4.0 vCPU-minutes."]}}